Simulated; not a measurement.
{"formula": "SrCu3Hf4O12", "space_group": "Im-3", "property": "orbital make-up of the electronic states", "method": {"name": "r²SCAN+U (U = 3 eV on Cu), with Löwdin's projections of the states", "program": "our DFT code", "known_error": "In our tests on eleven compounds of Cr to Ni, VASP's U, which acts on other orbitals than our DFT code's, gave the d states 1 to 9 points more of the valence edge, in one made the lowest empty state another band's, and moved the d states' centre up by up to 0.4 eV and the anion's p down by up to 0.6 in the five where those were compared, while another choice of orbitals often changes a share by 10 to 60% of itself."}, "notes": ["Our DFT code projects the states on free atoms' orbitals, made orthogonal by Löwdin's method, and our own script averages over energy, so counts and shares are approximate.", "A shell's centre is the mean energy of the middle 80% of its filled states, over all its element's atoms, and its marks are the means around their 10% and 90% points. Its count includes its share of the bonds, so a formally empty shell has one too.", "What a shell has below the lowest energy that is counted, as in the 2s bands of N, O and F, is left out, so its count can be short.", "Energies are from the valence-band top, and states are counted down to −12 eV. A shell may have gaps between its marks, so its centre is a mean and needn't be a level. Weight in a distant band can pull a mark far out, and the centre too.", "The U lowers the filled states of the shell that it acts on and raises the empty ones, so these figures depend on its size.", "The shares of the highest filled and the lowest empty state are means over any states that are degenerate with them. Those within 0.3 eV can differ, since a flatter band nearby can outweigh that state.", "The rest of the states lies in shells that aren't named, such as most elements' outer s, or in no orbital, as between the atoms. Most metals' empty p shells aren't projected on, so their neighbours' counts and shares take in part of that weight.", "The empty d shell of Sr is projected on for the shares, and not for the counts.", "The d shell of Sr is wide enough to take in part of the neighbours' states, so its weight in the filled states can be too high.", "These states are calculated without spin–orbit coupling, which would split Hf 5d.", "The remaining notes are on the crystal's structure and ground state.", "In our tests on ten oxides and oxychlorides of divalent Cu, the gap in r²SCAN with a U missed measured ones by 0.4 eV on average, and was from 1.0 too narrow to 0.4 too wide.", "r²SCAN+U can choose the wrong magnetic order, or give one to a crystal that really has none."], "caution": "The crystal's structure or ground state is in some doubt; see the notes after the results.", "structure": {"cell": {"a": 7.763}, "sites": [["Sr", "2a", 0, 0, 0], ["Cu", "6b", 0, 0.5, 0.5], ["Hf", "8c", 0.25, 0.25, 0.25], ["O", "24g", 0, 0.171, 0.3088]], "relaxed_in": "r²SCAN+U (U = 3 eV on Cu)", "starting_structure": "a calculated one from the Alexandria database"}, "values": {"filled_shells": {"Cu 3d": {"electrons_per_atom": 9.2, "centre_eV": -3.31, "lower_mark_eV": -5.1, "upper_mark_eV": -1.4}, "Hf 5d": {"electrons_per_atom": 1.7, "centre_eV": -3.4, "lower_mark_eV": -5.0, "upper_mark_eV": -1.3}, "O 2p": {"electrons_per_atom": 5.0, "centre_eV": -2.43, "lower_mark_eV": -4.7, "upper_mark_eV": -0.7}}, "shares_within_0.3_eV_of_the_valence_band_top_percent": {"O 2p": 75, "Cu 3d": 17, "Hf 5d": 5, "the rest": 3}, "shares_within_0.3_eV_of_the_conduction_band_bottom_percent": {"Cu 3d": 63, "O 2p": 25, "Hf 5d": 7, "Sr 4d": 1, "the rest": 4}, "shares_of_the_highest_filled_state_percent": {"O 2p": 78, "Cu 3d": 16, "Hf 5d": 2, "the rest": 3}, "shares_of_the_lowest_empty_state_percent": {"Cu 3d": 63, "O 2p": 20, "Hf 5d": 12, "Sr 4d": 1, "the rest": 4}}, "ground_state": {"method": "r²SCAN+U", "program": "our DFT code", "energy_above_hull_meV_per_atom": 40, "magnetic_order": "antiferromagnetic"}, "notes_on_the_results": {"notes": ["The remaining notes are on the crystal's structure and ground state.", "The electrons with a U may settle in several states, and this is the lowest that a search found in this cell."]}, "run_times": {"this_property": ["Our DFT code, r²SCAN+U single point with density of states, 2 runs (40 atoms, 4×4×4 k-mesh, 7×7×7 k-mesh for the density of states, spin-polarised): 66 to 67 s each on 16 vCPUs (AMD EPYC).", "Of these, the runs added for the analysis of the shells (methods run: r²SCAN+U) used 18 vCPU-minutes.", "Of these, the runs added for the analysis of the band edges (methods run: r²SCAN+U) used 18 vCPU-minutes.", "A calculation may also rest on runs that weren't added for it."]}}